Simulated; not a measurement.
{"material": "amorphous AlNbO₄ on monolayer WS₂", "family": "amorphous insulators on monolayer channels", "design": {"channel": "WS2", "host": "Al", "guest": "Nb", "share": 0.5, "nitrogen": 0}, "what": "one periodic stack of amorphous AlNbO₄ and monolayer WS₂, with two interfaces", "formula": "Al20Nb20W12H8O84S24", "method": "A stack is periodic, with one perfect trigonal prismatic sheet of 12 formula units between the two faces of a film of the insulator. The film was melted and quenched alone by the learned potential PET-MAD, with every mass set to 25 u, and four hydrogens on each face, which extra anions balance (two H₂O in an oxide). Restraints kept it within 21 Å, the anions apart, and each hydrogen on an anion near its face. That potential, with D3's dispersion, laid the sheet on the film and set the stack's height. Then r²SCAN+rVV10 relaxed its atoms for up to about eight steps at Γ, and r²SCAN at one other k-point lined up the sheet and the film's middle by the potentials at their atoms. The insulator's edges are medians over 6 cells of the glass alone, which PET-MAD quenched and r²SCAN relaxed. They are from PBE0 with 1/ε∞ of exact exchange, in one snapshot of PET-MAD's zero-point and 300 K vibrations. The sheet is cut from the 2H crystal, as r²SCAN+rVV10 relaxes that. Its edges are the free sheet's in HSE06, each moved as spin–orbit coupling moves r²SCAN's. The code is our DFT code, but for the crystal, the spin–orbit shifts and the glass's ε∞, which are VASP's.", "check_against_measurements": {"summary": "This method failed its check, against 20 barriers for holes by photoemission on MoS₂ and WS₂ of one or more layers. A change of insulator was 1.31 eV off (root mean square), where 0.5 was allowed and predicting no change gives 1.28. The values were 1.0 eV off, and the worst, one each of TiO₂ and ZnO, 2.5 eV. Three changes of channel on silica were 0.95 eV off, against 0.57. Six conduction edges by internal photoemission were from 0.4 eV too low to 1.4 eV too high. These figures are from before hydrogen was tethered to the anions in the melt. The channel's gap, which the barrier for electrons subtracts, is unchecked, as are the density, the permittivity and the bonds.", "properties": {}}, "caveats": ["The barriers rest on the dipoles of the film's faces, which the potential and the assumed amount of hydrogen set, and the standard errors leave that out. The potential feels no long-range field, and nothing keeps a film unpolarised. So a stack's barriers are for the film's middle, between faces whose own can differ by 2 eV. An insulator that is grown on a sheet may meet it quite differently, and its screening of the sheet's gap isn't included.", "A stack has a gap if r²SCAN gives it over 0.3 eV at its one k-point. The others are averaged in, and the mean is unsound if they are the majority.", "By our own rule, a cell is partly crystallised if its cations' strongest Bragg peak is over half a perfect crystal's. Glassy ones have 0.15 to 0.4 of it, and some lie between.", "The hybrid's gaps of these glasses can miss those of real films by about 2 eV either way. Silica's is 9.9 eV against a measured 8.9 (Afanas'ev and Stesmans, 2000).", "The quick quench leaves defects in some films, such as molecules of water, or silicon with under four anions."], "against_photoemission": "This very pair wasn't compared. In the check's Al₂O₃ on monolayer WS₂, the barrier for holes is 0.32 eV above one group's measured value. This design may miss by another amount.", "this_stack": {"electron_barrier_ev": 0.535, "hole_barrier_ev": 3.243, "r2scan_gap_at_one_k_point_ev": 1.907}, "mean_of_all_stacks": {"electron_barrier_ev": 0.404, "hole_barrier_ev": 3.374, "percent_with_a_gap": 100.0}, "partly_crystallised": false, "strongest_bragg_peak_of_the_cations": 0.237, "closest_pair_across_without_hydrogen": {"atoms": "S–O", "angstrom": 2.99}, "hydrogens_on_no_anion": 0, "oxygens_with_two_or_more_hydrogens": 1, "quench_ps": 14.4, "structure_from_learned_potential": {"lattice_angstrom": [[10.97, 0.0, 0.0], [-5.485, 9.5, 0.0], [0.0, 0.0, 26.222]], "sites_fractional": [["W", 0.1964, 0.7032, 0.0574], ["S", 0.8639, 0.3698, 0.9974], ["S", 0.8625, 0.3706, 0.1165], ["W", 0.3635, 0.037, 0.0577], ["S", 0.0308, 0.7034, 0.9972], ["S", 0.0283, 0.7029, 0.1161], ["W", 0.1962, 0.2033, 0.0579], ["S", 0.8635, 0.8708, 0.9969], ["S", 0.8625, 0.8699, 0.1164], ["W", 0.3633, 0.5367, 0.0575], ["S", 0.0308, 0.2039, 0.9979], ["S", 0.0291, 0.2026, 0.1172], ["W", 0.5304, 0.8701, 0.0568], ["S", 0.1967, 0.5367, 0.9979], ["S", 0.1966, 0.5374, 0.1172], ["W", 0.53, 0.3704, 0.0575], ["S", 0.1974, 0.0375, 0.998], ["S", 0.1957, 0.0355, 0.117], ["W", 0.6968, 0.7041, 0.0563], ["S", 0.3629, 0.3696, 0.9983], ["S", 0.3637, 0.3701, 0.1174], ["W", 0.863, 0.0366, 0.057], ["S", 0.5283, 0.7026, 0.9971], ["S", 0.5316, 0.7046, 0.1161], ["W", 0.6967, 0.2032, 0.0569], ["S", 0.3629, 0.8706, 0.9983], ["S", 0.3644, 0.8704, 0.1163], ["W", 0.8632, 0.5366, 0.0565], ["S", 0.5289, 0.2034, 0.998], ["S", 0.5308, 0.2042, 0.1167], ["W", 0.0289, 0.8697, 0.0568], ["S", 0.6956, 0.5356, 0.9971], ["S", 0.6979, 0.5389, 0.116], ["W", 0.0297, 0.3696, 0.0576], ["S", 0.6963, 0.0366, 0.9971], ["S", 0.6959, 0.0364, 0.1167], ["Nb", 0.6122, 0.5552, 0.6431], ["O", 0.4151, 0.2282, 0.8182], ["Al", 0.4299, 0.1979, 0.3738], ["O", 0.2907, 0.7385, 0.3989], ["O", 0.0086, 0.1478, 0.8193], ["O", 0.0874, 0.8082, 0.5771], ["O", 0.6099, 0.9211, 0.7316], ["O", 0.8097, 0.1753, 0.4176], ["O", 0.7843, 0.7194, 0.5915], ["O", 0.2738, 0.3589, 0.7965], ["Nb", 0.7664, 0.8277, 0.2888], ["Nb", 0.9165, 0.7125, 0.5486], ["Al", 0.5519, 0.4272, 0.3196], ["O", 0.4561, 0.4671, 0.2788], ["Nb", 0.236, 0.3757, 0.6339], ["O", 0.5723, 0.8259, 0.8429], ["Nb", 0.6282, 0.0907, 0.3968], ["Al", 0.8064, 0.571, 0.2522], ["Nb", 0.5015, 0.988, 0.5946], ["Nb", 0.5956, 0.2538, 0.8068], ["O", 0.3898, 0.0897, 0.2231], ["Al", 0.3705, 0.9689, 0.8581], ["Al", 0.6525, 0.0306, 0.2645], ["O", 0.9828, 0.0493, 0.4253], ["O", 0.7383, 0.5276, 0.3178], ["O", 0.408, 0.0257, 0.3842], ["O", 0.1578, 0.0471, 0.7675], ["O", 0.3542, 0.4177, 0.471], ["Nb", 0.2195, 0.1873, 0.8233], ["O", 0.2023, 0.7601, 0.2108], ["Nb", 0.0173, 0.8944, 0.7311], ["Al", 0.2278, 0.4674, 0.761], ["Al", 0.9247, 0.2907, 0.4648], ["Al", 0.9029, 0.1485, 0.5846], ["O", 0.2419, 0.1338, 0.3684], ["O", 0.255, 0.8451, 0.2999], ["O", 0.9253, 0.5081, 0.235], ["O", 0.0671, 0.2201, 0.6145], ["O", 0.5817, 0.7386, 0.3122], ["O", 0.7656, 0.9687, 0.2507], ["Nb", 0.7392, 0.3386, 0.5605], ["O", 0.0942, 0.8447, 0.3809], ["O", 0.6381, 0.4104, 0.5969], ["Nb", 0.1194, 0.4609, 0.3612], ["Al", 0.3942, 0.6814, 0.5733], ["O", 0.9319, 0.7252, 0.7665], ["Al", 0.4033, 0.5888, 0.2923], ["O", 0.2522, 0.5291, 0.6014], ["Al", 0.7533, 0.5924, 0.7614], ["Al", 0.7077, 0.4039, 0.4483], ["O", 0.704, 0.4438, 0.8005], ["O", 0.36, 0.6408, 0.7685], ["O", 0.8606, 0.177, 0.7287], ["O", 0.9213, 0.821, 0.4906], ["O", 0.5639, 0.9438, 0.4467], ["O", 0.2183, 0.5673, 0.2868], ["O", 0.037, 0.5822, 0.3441], ["O", 0.4425, 0.2359, 0.5137], ["O", 0.9714, 0.7168, 0.2852], ["Al", 0.3378, 0.9195, 0.2399], ["Al", 0.2142, 0.8695, 0.6292], ["O", 0.3255, 0.3032, 0.5804], ["O", 0.4364, 0.6711, 0.2274], ["Al", 0.5378, 0.2301, 0.2462], ["O", 0.8462, 0.9684, 0.5526], ["Nb", 0.9785, 0.02, 0.4973], ["O", 0.6433, 0.0447, 0.3313], ["Nb", 0.9092, 0.6607, 0.3593], ["O", 0.7561, 0.2225, 0.8241], ["O", 0.5976, 0.1314, 0.5482], ["Al", 0.7824, 0.0123, 0.6996], ["Nb", 0.1014, 0.6444, 0.2646], ["Nb", 0.4257, 0.7538, 0.4459], ["O", 0.688, 0.201, 0.2415], ["O", 0.8442, 0.7941, 0.3597], ["O", 0.319, 0.5041, 0.3601], ["O", 0.316, 0.9045, 0.6917], ["O", 0.4276, 0.9752, 0.7939], ["O", 0.7931, 0.0175, 0.6342], ["O", 0.8376, 0.5476, 0.4153], ["O", 0.6502, 0.4844, 0.4928], ["O", 0.1484, 0.0694, 0.5233], ["O", 0.0667, 0.4218, 0.4308], ["O", 0.1894, 0.3987, 0.6999], ["Nb", 0.9215, 0.2414, 0.7935], ["Nb", 0.0526, 0.0005, 0.3668], ["O", 0.2229, 0.9929, 0.8625], ["O", 0.0623, 0.425, 0.7878], ["O", 0.8439, 0.2772, 0.5934], ["O", 0.9762, 0.0045, 0.3066], ["O", 0.4933, 0.9128, 0.2381], ["O", 0.6315, 0.4155, 0.2264], ["O", 0.4324, 0.4367, 0.664], ["Al", 0.3089, 0.1444, 0.5575], ["O", 0.509, 0.2492, 0.3111], ["O", 0.5199, 0.6629, 0.427], ["O", 0.5272, 0.1329, 0.8774], ["O", 0.6044, 0.2542, 0.4096], ["O", 0.5631, 0.8504, 0.5765], ["O", 0.3345, 0.8192, 0.8898], ["Nb", 0.4798, 0.0011, 0.7254], ["O", 0.762, 0.7063, 0.2395], ["O", 0.4992, 0.58, 0.5664], ["O", 0.8942, 0.5349, 0.5517], ["Nb", 0.5508, 0.7581, 0.7818], ["O", 0.8711, 0.9284, 0.7225], ["O", 0.5792, 0.0629, 0.6556], ["O", 0.7963, 0.3371, 0.4874], ["O", 0.9581, 0.1959, 0.5122], ["Al", 0.4149, 0.4835, 0.4097], ["O", 0.0163, 0.3016, 0.3321], ["O", 0.6263, 0.7309, 0.6542], ["O", 0.7193, 0.5496, 0.6963], ["O", 0.6464, 0.6606, 0.7793], ["O", 0.4895, 0.3914, 0.3835], ["O", 0.568, 0.2007, 0.7372], ["O", 0.3268, 0.8016, 0.6021], ["O", 0.3503, 0.6941, 0.5087], ["O", 0.3393, 0.0359, 0.5985], ["O", 0.0808, 0.8748, 0.6688], ["Al", 0.2645, 0.8647, 0.3655], ["Al", 0.7191, 0.8496, 0.6013], ["Nb", 0.4694, 0.4225, 0.5232], ["O", 0.2138, 0.2219, 0.8937], ["H", 0.5643, 0.4513, 0.2282], ["H", 0.781, 0.2848, 0.2411], ["H", 0.4659, 0.7829, 0.2302], ["H", 0.3593, 0.6283, 0.2035], ["H", 0.1362, 0.9082, 0.8705], ["H", 0.6005, 0.1195, 0.8919], ["H", 0.205, 0.1525, 0.9184], ["H", 0.4021, 0.7888, 0.8841]]}, "structure_after_r2scan": {"lattice_angstrom": [[10.97, 0.0, 0.0], [-5.485, 9.5, 0.0], [0.0, 0.0, 26.222]], "sites_fractional": [["W", 0.2302, 0.7565, 0.0549], ["S", 0.8971, 0.4224, 0.9948], ["S", 0.8968, 0.423, 0.1146], ["W", 0.3975, 0.0898, 0.0556], ["S", 0.064, 0.7565, 0.9947], ["S", 0.0622, 0.7557, 0.1143], ["W", 0.2303, 0.2567, 0.0554], ["S", 0.8971, 0.9234, 0.9948], ["S", 0.8967, 0.9228, 0.1149], ["W", 0.3975, 0.5899, 0.0551], ["S", 0.0639, 0.2564, 0.9952], ["S", 0.0632, 0.2562, 0.1151], ["W", 0.5637, 0.9231, 0.0549], ["S", 0.2306, 0.5897, 0.9952], ["S", 0.2303, 0.5897, 0.1148], ["W", 0.5638, 0.4232, 0.0553], ["S", 0.2309, 0.0895, 0.9961], ["S", 0.2295, 0.089, 0.1151], ["W", 0.7306, 0.7567, 0.0547], ["S", 0.3971, 0.423, 0.9954], ["S", 0.3973, 0.4234, 0.1153], ["W", 0.8972, 0.0897, 0.055], ["S", 0.5633, 0.7564, 0.9949], ["S", 0.565, 0.7573, 0.1146], ["W", 0.7304, 0.2564, 0.0549], ["S", 0.3973, 0.9241, 0.9956], ["S", 0.3969, 0.9225, 0.1149], ["W", 0.8969, 0.5894, 0.0544], ["S", 0.5634, 0.2566, 0.9954], ["S", 0.5642, 0.2562, 0.115], ["W", 0.0628, 0.9224, 0.0549], ["S", 0.7295, 0.5892, 0.9949], ["S", 0.7314, 0.5906, 0.1146], ["W", 0.0636, 0.4227, 0.055], ["S", 0.7302, 0.0897, 0.995], ["S", 0.7303, 0.0896, 0.1149], ["Nb", 0.5957, 0.5378, 0.6443], ["O", 0.3993, 0.2005, 0.8148], ["Al", 0.4299, 0.1924, 0.3743], ["O", 0.2898, 0.7305, 0.3979], ["O", 0.995, 0.1213, 0.8209], ["O", 0.0716, 0.7958, 0.5756], ["O", 0.5944, 0.8973, 0.7327], ["O", 0.8072, 0.1685, 0.4186], ["O", 0.7695, 0.7035, 0.5927], ["O", 0.2557, 0.3293, 0.7903], ["Nb", 0.766, 0.8219, 0.2902], ["Nb", 0.8995, 0.6961, 0.5486], ["Al", 0.5514, 0.4226, 0.3202], ["O", 0.4512, 0.4598, 0.2811], ["Nb", 0.2211, 0.3606, 0.633], ["O", 0.5546, 0.8074, 0.8442], ["Nb", 0.6254, 0.0831, 0.3976], ["Al", 0.8072, 0.568, 0.2535], ["Nb", 0.4856, 0.9701, 0.5951], ["Nb", 0.5811, 0.2285, 0.8084], ["O", 0.3889, 0.0851, 0.2241], ["Al", 0.3435, 0.9367, 0.8571], ["Al", 0.6513, 0.0243, 0.2652], ["O", 0.9775, 0.0402, 0.4256], ["O", 0.7381, 0.5243, 0.319], ["O", 0.4069, 0.0196, 0.3849], ["O", 0.1398, 0.0188, 0.7657], ["O", 0.3504, 0.4059, 0.4719], ["Nb", 0.2037, 0.1627, 0.8212], ["O", 0.2026, 0.7541, 0.2117], ["Nb", 0.9979, 0.8644, 0.7312], ["Al", 0.2105, 0.4455, 0.7606], ["Al", 0.9206, 0.2821, 0.4664], ["Al", 0.8897, 0.1311, 0.5853], ["O", 0.2422, 0.1294, 0.3698], ["O", 0.2536, 0.8407, 0.3002], ["O", 0.9254, 0.5035, 0.2376], ["O", 0.0544, 0.2004, 0.6149], ["O", 0.5807, 0.7329, 0.3133], ["O", 0.767, 0.965, 0.2531], ["Nb", 0.7268, 0.3227, 0.5613], ["O", 0.0947, 0.8397, 0.3818], ["O", 0.6238, 0.3952, 0.5971], ["Nb", 0.1191, 0.4583, 0.3643], ["Al", 0.3783, 0.6641, 0.5722], ["O", 0.9147, 0.6989, 0.7683], ["Al", 0.4023, 0.5843, 0.2932], ["O", 0.2343, 0.5084, 0.5975], ["Al", 0.735, 0.5685, 0.7639], ["Al", 0.7063, 0.397, 0.4491], ["O", 0.6883, 0.4187, 0.802], ["O", 0.3449, 0.6172, 0.7707], ["O", 0.8476, 0.1506, 0.7313], ["O", 0.9045, 0.8053, 0.4909], ["O", 0.5601, 0.9352, 0.4477], ["O", 0.2213, 0.5656, 0.2892], ["O", 0.0365, 0.5786, 0.3454], ["O", 0.4286, 0.2178, 0.514], ["O", 0.9712, 0.7126, 0.2863], ["Al", 0.3381, 0.9146, 0.2401], ["Al", 0.1975, 0.8475, 0.6282], ["O", 0.3147, 0.2868, 0.5809], ["O", 0.4385, 0.664, 0.2273], ["Al", 0.5376, 0.2255, 0.2467], ["O", 0.829, 0.9523, 0.5522], ["Nb", 0.9642, 0.0051, 0.4971], ["O", 0.6402, 0.0355, 0.3325], ["Nb", 0.9096, 0.6561, 0.3603], ["O", 0.7404, 0.1962, 0.826], ["O", 0.5847, 0.1159, 0.5497], ["Al", 0.7667, 0.9879, 0.7008], ["Nb", 0.1029, 0.6408, 0.2657], ["Nb", 0.4246, 0.7447, 0.4452], ["O", 0.6874, 0.1956, 0.2432], ["O", 0.8453, 0.7912, 0.3605], ["O", 0.3158, 0.4962, 0.3634], ["O", 0.3022, 0.8818, 0.6894], ["O", 0.3979, 0.9364, 0.7927], ["O", 0.7816, 0.9996, 0.6352], ["O", 0.8353, 0.5421, 0.4165], ["O", 0.6442, 0.47, 0.4949], ["O", 0.133, 0.0534, 0.5241], ["O", 0.0633, 0.4169, 0.4338], ["O", 0.1736, 0.3934, 0.6974], ["Nb", 0.9064, 0.2149, 0.7961], ["Nb", 0.053, 0.9959, 0.367], ["O", 0.2013, 0.9703, 0.8611], ["O", 0.0463, 0.3984, 0.7895], ["O", 0.8312, 0.2615, 0.5944], ["O", 0.982, 0.0004, 0.3063], ["O", 0.4924, 0.9063, 0.2391], ["O", 0.633, 0.4123, 0.2278], ["O", 0.4148, 0.4197, 0.6646], ["Al", 0.2942, 0.1267, 0.5579], ["O", 0.5098, 0.245, 0.3118], ["O", 0.5213, 0.6546, 0.4284], ["O", 0.5029, 0.0981, 0.8761], ["O", 0.6036, 0.2473, 0.4105], ["O", 0.5475, 0.8327, 0.5775], ["O", 0.2962, 0.7852, 0.8895], ["Nb", 0.4617, 0.9728, 0.726], ["O", 0.7617, 0.702, 0.2405], ["O", 0.4861, 0.5626, 0.5676], ["O", 0.8813, 0.5202, 0.5533], ["Nb", 0.5353, 0.7357, 0.784], ["O", 0.8518, 0.8989, 0.7223], ["O", 0.5651, 0.0402, 0.6562], ["O", 0.7892, 0.3249, 0.4891], ["O", 0.9481, 0.1827, 0.5136], ["Al", 0.4147, 0.4754, 0.4113], ["O", 0.0149, 0.2999, 0.335], ["O", 0.6096, 0.7135, 0.6549], ["O", 0.6994, 0.5304, 0.6983], ["O", 0.6314, 0.6385, 0.7837], ["O", 0.4909, 0.3858, 0.3845], ["O", 0.559, 0.1716, 0.7394], ["O", 0.3091, 0.7812, 0.5996], ["O", 0.3437, 0.6813, 0.5068], ["O", 0.3233, 0.017, 0.599], ["O", 0.0613, 0.8412, 0.6694], ["Al", 0.264, 0.8585, 0.3658], ["Al", 0.7041, 0.8329, 0.6016], ["Nb", 0.4607, 0.4058, 0.5248], ["O", 0.2167, 0.2158, 0.8903], ["H", 0.5669, 0.4484, 0.226], ["H", 0.7811, 0.2784, 0.2417], ["H", 0.4661, 0.7726, 0.2297], ["H", 0.3643, 0.6203, 0.2023], ["H", 0.1137, 0.8907, 0.8723], ["H", 0.5744, 0.0829, 0.8914], ["H", 0.2152, 0.158, 0.9186], ["H", 0.3548, 0.7438, 0.885]]}, "definitions": "The barrier for holes is the channel's valence edge less the insulator's, and that for electrons is the insulator's conduction edge less the channel's. By our own rule, the glass's valence edge passes over one filled level for every 20 anions, which in oxides usually puts it 0.2 to 0.7 eV under the highest, and with nitrogen can put it further. Its conduction edge passes over up to as many empty levels that are spread over fewer than ten atoms.", "run_times": ["r²SCAN and HSE06 on the channel in our DFT code, 2 runs (3 to 12 atoms): 22 to 28 s each on 16 vCPUs (AMD EPYC, Intel Xeon).", "melt, quench and vibrations of the glass with PET-MAD, 6 runs (108 atoms): 1,263 to 2,820 s each on 4 vCPUs (AMD EPYC, Intel Xeon).", "r²SCAN relaxation of the glass in our DFT code, 6 runs (108 atoms): 169 to 514 s each on 16 vCPUs (AMD EPYC, Intel Xeon).", "levels of the glass in our DFT code, once with HSE06 and twice with dielectric-dependent PBE0, 6 runs (108 atoms): 266 to 486 s each on 16 vCPUs (AMD EPYC, Intel Xeon).", "melt and quench of the film with PET-MAD, 16 runs (132 atoms): 2,175 to 5,385 s each on 4 vCPUs (AMD EPYC).", "relaxation of the sheet on the film with PET-MAD and D3, 16 runs (168 atoms): 297 to 723 s each on 4 vCPUs (AMD EPYC, Intel Xeon).", "r²SCAN+rVV10 relaxation of the stack in our DFT code, 16 runs (168 atoms): 68 to 136 s each on 16 vCPUs (AMD EPYC, Intel Xeon)."]}